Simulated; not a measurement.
{"step": "CCH2CH2CH(O)CHC* → CCH2CHCH(O)CHC* + H*", "face": "Ru(0001)", "about": "Part of a network of reactions for the thermal atomic layer deposition of Ru on itself. The slab was cut from the crystal at rev-vdW-DF2's lattice (a = 2.711, c = 4.276 Å), and is 6.4 Å thick, with its lowest 50% of atoms held. In rev-vdW-DF2's tests of this slab with Cl, CO and an adatom, a finer k-mesh than the energies' moved an energy of adsorption by up to 0.01 eV (0.5%), a wider cell (where the site was the same) by 0.01 eV (0.6%), and more held layers by 0.07 eV (3.3%), where the percentages are of those energies' mean size.", "method": "Plane-wave PAW DFT in our DFT code. rev-vdW-DF2 made the structures and vibrations, from starts that learned potentials proposed, and r²SCAN+rVV10, optB88-vdW and RPBE are single points on those structures. optB88-vdW is close kin to rev-vdW-DF2, so their agreement shows little, and RPBE has no dispersion, so it binds large fragments too weakly. A star marks what is adsorbed. Each fragment is alone in its cell on a clean face, where a film that grows is crowded and rough. Energies are electronic, with no zero-point energy unless they say so. The slab is Ru64, with its lowest 32 atoms held, in a cell of 1.02 nm² by 25 Å, with a dipole correction. Its k-mesh is 2×2 shifted for structures and 3×3 shifted for energies, which are extrapolated from a Gaussian smearing of 0.2 eV. Each energy had a search for lower electronic states. rev-vdW-DF2's also tested for a magnet, and the other methods have spin only where it found one. Wavenumbers are with the slab held still, so by the reduced mass the stretch of a bond to one of its atoms is too low, by up to about half where that atom is much the lighter. Reactants and products are each at their lowest found, and apart, from runs that aren't among those timed here. Atoms count as bonded within 1.22 times the sum of their covalent radii plus 0.1 Å, and hollows of different stacking aren't told apart.", "search": "The learned potential PET-MAD began 18 scans and 40 guesses with the bonds half made, and refined the lowest, which it also tried at 24 other places. Another learned potential climbed from 32 copies of the lowest tops. DFT tried 2 of the lowest paths, and a lower one may exist. Moves between sites and conformers are taken to be faster than the step. One calculator jumped between all these structures, which is the likely cause of any warning on its trajectory's energy.", "known_errors": ["Against 15 barriers of small molecules on Ru, Rh, Ir and NiAl, derived from measurements (three are those of functionals that match molecular beams, one of them RPBE), the mean absolute error was 0.41 eV (46% of the mean size) in rev-vdW-DF2, 0.50 (55%) in r²SCAN+rVV10, 0.35 (39%) in optB88-vdW and 0.16 (18%) in RPBE. On average rev-vdW-DF2 put the 7 from the gas 0.56 eV (77%) too low, the 5 splittings on the surface 0.29 eV (31%) too low and the 3 recombinations 0.28 eV (22%) too high. In rev-vdW-DF2, 29 differences between them of over 0.2 eV (0.87 on average) were 58% off, and 86% had the right sign. So rev-vdW-DF2 missed our pass mark (0.2 eV and 25%, with differences under 50% off and 85% right in sign). RPBE met it. Trends between faces are barely tested. No measured case had a halogen, a precursor or a large ligand, or was on Mo or a silicide.", "A random 162 steps were searched again on PET-MAD alone, about three times as hard and from another seed. In rev-vdW-DF2 its top was over 0.1 eV lower (about 14% of a typical barrier) in 24, and that much higher in 11. Only 10 of the lower ones were converged saddles that lead to the products, and those were at most 0.5 eV lower.", "As a test of the program alone, VASP made r²SCAN+rVV10 single points on the same structures for 1099 steps of smaller fragments without spin. Its barriers differed from our DFT code's by a mean 0.004 eV (0.6% of their mean size), and by at most 0.03."], "outcome": "The top is a saddle that was converged on DFT's forces, with a negative curvature along its mode. DFT relaxations from its two sides gave the structures before and after it. Those could stop at 0.05 eV/Å, so either may be a shelf and no true minimum.", "top_above_the_reactants_eV": {"rev-vdW-DF2": 1.08, "r²SCAN+rVV10": 1.17, "optB88-vdW": 1.17, "RPBE": 1.15, "range": "0.09 eV, 8% of their mean size (0.09 eV without RPBE)"}, "reaction_energy_eV": {"rev-vdW-DF2": 0.39, "r²SCAN+rVV10": 0.44, "optB88-vdW": 0.47, "RPBE": 0.47, "range": "0.08 eV, 18% of their mean size (0.08 eV without RPBE)", "signs": "agree"}, "rates": {"about": "By transition-state theory, at kT/h over the highest in free energy of the top and the two sides, with no tunnelling, diffusion or count of equivalent paths. Where two fragments meet, a constant is per site, and is to be multiplied by both coverages. The adsorbate's atoms vibrate harmonically on a rigid slab, with imaginary modes and those under 50 cm⁻¹ raised to that, which understates the entropy of what is loosely bound.", "°C": [200, 300, 400], "forward": {"rev-vdW-DF2_zero_point_change_to_the_top_eV": -0.21, "rev-vdW-DF2_prefactor_over_the_top_at_300_°C_per_s": "1.3e+13", "log10_rate_constant_per_s": {"rev-vdW-DF2": [3.7, 5.4, 6.7], "r²SCAN+rVV10": [2.7, 4.6, 6.0], "optB88-vdW": [2.7, 4.6, 6.0], "RPBE": [3.0, 4.9, 6.2], "range": [1.0, 0.8, 0.7], "range_without_RPBE": [1.0, 0.8, 0.7]}}, "backward": {"rev-vdW-DF2_zero_point_change_to_the_top_eV": -0.02, "rev-vdW-DF2_prefactor_over_the_top_at_300_°C_per_s": "1.2e+13", "log10_rate_constant_per_s": {"rev-vdW-DF2": [5.9, 7.2, 8.1], "r²SCAN+rVV10": [5.4, 6.8, 7.8], "optB88-vdW": [5.8, 7.1, 8.0], "RPBE": [6.0, 7.3, 8.2], "range": [0.6, 0.5, 0.4], "range_without_RPBE": [0.5, 0.4, 0.3]}}}, "in_rev-vdW-DF2": {"apart": {"CCH2CH2CH(O)CHC*": "C to 3 Ru (×2); C to 1 Ru; O to 2 Ru", "CCH2CHCH(O)CHC*": "C to 3 Ru (×2); C to 1 Ru (×2); O to 1 Ru", "H*": "H to 3 Ru"}, "along_the_path": {"before": {"eV_against_the_top_on_the_structures_mesh": -0.58, "parting_C7–H9_Å": 1.11, "bonded": "C to 3 Ru (×2); C to 1 Ru; O to 1 Ru"}, "top": {"eV_against_the_top_on_the_structures_mesh": 0.0, "parting_C7–H9_Å": 1.62, "bonded": "C to 3 Ru (×2); C to 1 Ru (×2); O to 1 Ru; H to 1 Ru"}, "after": {"eV_against_the_top_on_the_structures_mesh": -0.44, "parting_C7–H9_Å": 2.43, "bonded": "C to 3 Ru (×2); C to 1 Ru (×2); O to 1 Ru; H to 3 Ru"}}, "at_the_top": {"bonds_to_the_slab_Å": {"C1–Ru(s)": [2.01, 2.06, 2.08], "C2–Ru(s)": [2.19], "O6–Ru(s)": [1.97], "C7–Ru(s)": [2.33], "H9–Ru(s)": [1.7], "C13–Ru(s)": [1.99, 2.0, 2.07]}, "own_bonds_Å": {"C1–C2": 1.43, "C2–C4": 1.54, "C4–O6": 1.39, "C4–C7": 1.55, "C7–C10": 1.54, "C10–C13": 1.5}, "bader_charge_e": -1.49, "bader_charges_e": {"C1": -0.5, "C2": -0.12, "C4": 0.58, "O6": -0.98, "C7": -0.12, "C10": 0.06, "C13": -0.51}, "work_function_eV": {"clean": 5.3, "with_it": 4.64}, "d_band_centre_of_the_bonded_atoms_when_clean_eV": -1.46, "largest_move_of_a_slab_atom_Å": 0.16, "wavenumbers_cm-1": "840i 136 178 211 280 338 362 384 414 437 440 449 462 508 551 605 700 785 823 862 905 991 1026 1052 1095 1126 1155 1173 1210 1244 1251 1306 1377 1676 2773 2912 2940 2963 2988", "structure_Å": "C1 0.00 0.00 1.30; C2 0.99 -0.63 2.11; H3 1.65 0.02 2.71; C4 0.98 -2.09 2.59; H5 0.76 -2.09 3.69; O6 -0.01 -2.88 2.00; C7 2.39 -2.70 2.43; H8 3.09 -2.14 3.07; H9 3.40 -2.02 1.37; C10 2.53 -4.22 2.67; H11 3.39 -4.46 3.30; H12 1.62 -4.63 3.15; C13 2.70 -4.74 1.27; Ru(s) -1.40 -0.76 0.07; Ru(s) 1.43 -0.70 -0.04; Ru(s) 0.03 1.68 0.11; Ru(s) -0.01 -3.07 0.03; Ru(s) 2.73 -3.00 0.15; Ru(s) 1.30 -5.47 0.06; Ru(s) 4.16 -5.45 0.10"}}, "run_times": ["a search for a fragment's poses with the learned potential PET-MAD (77 atoms): 494 s on 16 vCPUs (AMD EPYC).", "a search for a step's saddles with the learned potential PET-MAD (77 atoms): 1,065 s on 16 vCPUs (AMD EPYC).", "rev-vdW-DF2 search for a saddle and its ends in our DFT code, with the learned potential PET-MAD choosing the steps (77 atoms): 629 s on 16 vCPUs (AMD EPYC).", "rev-vdW-DF2 relaxation of a slab in our DFT code (64 atoms): 29 s on 16 vCPUs (AMD EPYC).", "rev-vdW-DF2 single point on a slab in our DFT code, with a search for lower electronic states, 3 runs (64 to 77 atoms): 18 to 411 s each on 16 vCPUs (AMD EPYC).", "r²SCAN+rVV10 single point on a slab in our DFT code, with a search for lower electronic states, 2 runs (64 to 77 atoms): 115 to 231 s each on 16 vCPUs (AMD EPYC).", "optB88-vdW single point on a slab in our DFT code, with a search for lower electronic states, 2 runs (64 to 77 atoms): 35 to 84 s each on 16 vCPUs (AMD EPYC).", "RPBE single point on a slab in our DFT code, with a search for lower electronic states, 2 runs (64 to 77 atoms): 31 to 60 s each on 16 vCPUs (AMD EPYC).", "searches for saddles and their ends with a learned potential, and not DFT (77 atoms): 14 s on one shared H100.", "rev-vdW-DF2 force constants of an adsorbate by finite differences in our DFT code, 3 runs (77 atoms): 474 to 577 s each on 16 vCPUs (AMD EPYC)."]}